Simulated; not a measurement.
{"formula": "Zn3N2", "space_group": "Ia-3", "property": "Raman spectrum", "method": {"name": "harmonic modes at Γ, from force constants and Raman tensors by perturbation theory in r²SCAN, with Placzek's formula for a powder's areas at 532 nm and 300 K, off resonance", "program": "Our DFT code, with our own scripts for the modes, their symmetries and their areas", "known_error": "In our tests on 40 insulators, half of 110 measured Raman lines were met within 1.4%, and nine in ten within 7%."}, "notes": ["Strongest means of largest area. Widths aren't calculated, and a narrow line may stand taller.", "Only a few kinds of bond are examined in naming a mode's motion, so it may also stretch others."], "caution": "Some of these results are doubtful; see the notes after them.", "values": {"lines_allowed_by_symmetry": 22, "strongest_line_cm-1": null, "strongest_line_percent_of_area": null, "strongest_line_efficiency_1e-9_per_cm_per_sr": null, "total_efficiency_1e-9_per_cm_per_sr": null, "lines": [{"frequency_cm-1": 91, "symmetry": "Tg", "area_percent_of_strongest": null, "kinetic_energy_and_motion": "Zn 99%"}, {"frequency_cm-1": 96, "symmetry": "Tg", "area_percent_of_strongest": null, "kinetic_energy_and_motion": "Zn 99%"}, {"frequency_cm-1": 97, "symmetry": "Ag", "area_percent_of_strongest": null, "kinetic_energy_and_motion": "Zn 96%"}, {"frequency_cm-1": 107, "symmetry": "Eg", "area_percent_of_strongest": null, "kinetic_energy_and_motion": "Zn 100%"}, {"frequency_cm-1": 118, "symmetry": "Tg", "area_percent_of_strongest": null, "kinetic_energy_and_motion": "Zn 92%"}, {"frequency_cm-1": 124, "symmetry": "Tg", "area_percent_of_strongest": null, "kinetic_energy_and_motion": "Zn 97%"}, {"frequency_cm-1": 130, "symmetry": "Eg", "area_percent_of_strongest": null, "kinetic_energy_and_motion": "Zn 98%"}, {"frequency_cm-1": 130, "symmetry": "Tg", "area_percent_of_strongest": null, "kinetic_energy_and_motion": "Zn 91%"}, {"frequency_cm-1": 166, "symmetry": "Tg", "area_percent_of_strongest": null, "kinetic_energy_and_motion": "Zn 96%"}, {"frequency_cm-1": 179, "symmetry": "Tg", "area_percent_of_strongest": null, "kinetic_energy_and_motion": "Zn 95%"}, {"frequency_cm-1": 183, "symmetry": "Ag", "area_percent_of_strongest": null, "kinetic_energy_and_motion": "Zn 97%"}, {"frequency_cm-1": 211, "symmetry": "Tg", "area_percent_of_strongest": null, "kinetic_energy_and_motion": "Zn 97%"}, {"frequency_cm-1": 235, "symmetry": "Tg", "area_percent_of_strongest": null, "kinetic_energy_and_motion": "Zn 91%"}, {"frequency_cm-1": 259, "symmetry": "Ag", "area_percent_of_strongest": null, "kinetic_energy_and_motion": "Zn 98%"}, {"frequency_cm-1": 276, "symmetry": "Eg", "area_percent_of_strongest": null, "kinetic_energy_and_motion": "Zn 98%"}, {"frequency_cm-1": 410, "symmetry": "Tg", "area_percent_of_strongest": null, "kinetic_energy_and_motion": "N 86%; stretches Zn–N"}, {"frequency_cm-1": 458, "symmetry": "Tg", "area_percent_of_strongest": null, "kinetic_energy_and_motion": "N 88%; stretches Zn–N"}, {"frequency_cm-1": 508, "symmetry": "Tg", "area_percent_of_strongest": null, "kinetic_energy_and_motion": "N 94%; stretches Zn–N"}, {"frequency_cm-1": 513, "symmetry": "Eg", "area_percent_of_strongest": null, "kinetic_energy_and_motion": "N 95%; stretches Zn–N"}, {"frequency_cm-1": 521, "symmetry": "Ag", "area_percent_of_strongest": null, "kinetic_energy_and_motion": "N 91%; stretches Zn–N"}, {"frequency_cm-1": 539, "symmetry": "Tg", "area_percent_of_strongest": null, "kinetic_energy_and_motion": "N 94%; stretches Zn–N"}, {"frequency_cm-1": 565, "symmetry": "Tg", "area_percent_of_strongest": null, "kinetic_energy_and_motion": "N 96%; stretches Zn–N"}], "optical_modes_by_where_symmetry_allows_them": {"Raman": "4Ag + 4Eg + 14Tg", "infrared": "16Tu", "neither Raman nor infrared": "5Au + 5Eu"}, "mean_electronic_permittivity": null}, "structure": {"cell": {"a": 9.716}, "sites": [["Zn", "48e", 0.0997, 0.1484, 0.6234], ["N", "8a", 0, 0, 0], ["N", "24d", 0.2706, 0, 0.25]], "relaxed_in": "r²SCAN", "starting_structure": "a calculated one from the Materials Project"}, "ground_state": {"method": "r²SCAN", "program": "our DFT code", "energy_above_hull_meV_per_atom": 0, "magnetic_order": "none"}, "notes_on_the_results": {"notes": ["In r²SCAN the crystal has almost no gap, so any laser would be in resonance.", "In r²SCAN the least direct gap is only 0.12 eV, under our limit of 0.7 eV, below which a response of third order depends strongly on the gap, and may not be converged. So the lines' areas, the permittivity and any longitudinal frequency are unsettled, and nothing that rests on them counts as a value.", "By the unsettled areas, the line of largest area, at 107 cm⁻¹ and of symmetry Eg, has an efficiency of 35512 × 10⁻⁹ per cm and steradian, and 21% of the area of all the lines. Together, they have 167845 × 10⁻⁹ per cm and steradian.", "For the three strongest lines by the unsettled areas, the sites with at least 15% of the kinetic energy are: Zn (100%) in the Eg line at 107 cm⁻¹; Zn (97%) in the Tg line at 124 cm⁻¹; N2 (95%) in the Eg line at 513 cm⁻¹. An element's sites are numbered in the structure's order.", "With a least direct gap of only 0.12 eV in r²SCAN, the Raman strengths are rough, and in our test a gap of 1.2 eV gave ZnO the wrong strongest line. They grow fast as a gap narrows, so any error in the gap shows in them, and a laser of 2.33 eV that is near the real gap, or above it, gives other strengths, by resonance.", "A separate calculation of its harmonic spectrum, by frozen waves, found no imaginary mode at its own wavevectors.", "The remaining notes are on the crystal's structure and ground state.", "Only estimates put some other structures of this formula higher, so one may still be lower. They rest partly on a stored DFT result in ABINIT's r²SCAN, shifted by a fit to the scale of our DFT code's r²SCAN, and partly on a structure that a learned potential relaxed, and DFT didn't.", "In r²SCAN, a gap as narrow as this crystal's is often half the real one, or less."]}, "run_times": {"this_property": ["Our DFT code, r²SCAN DFPT Γ-point phonons with their ground state (40 atoms, 5×5×5 k-mesh): 4.5 min on 16 vCPUs (AMD EPYC).", "Our DFT code, r²SCAN DFPT Raman tensors and χ⁽²⁾ with their ground state (40 atoms, 3×3×3 k-mesh, 6×6×6 k-mesh for the density and further k-points of its own for the field's response): 68 min on 16 vCPUs (AMD EPYC).", "Together these used 19 vCPU-hours."]}}